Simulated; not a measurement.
{"formula": "GdAs", "space_group": "Fm-3m", "property": "relaxed structure and ground state", "method": {"name": "LAK", "program": "VASP 6.6.1", "in_general": "The crystal is relaxed with density functional theory in VASP, a plane-wave PAW code, using LAK, a meta-GGA functional, with spin. DFT starts from a learned potential's guess (PET-MAD or PET-OMat) where that lies near the starting structure, and from the starting structure too where the guess goes far. A few collinear magnetic orders are tried wherever a moment survives, and the relaxation keeps the starting symmetry unless such an order lowers it. All this is at 0 K, for perfectly ordered crystals, without zero-point energy, spin–orbit coupling, a Hubbard U or long-range dispersion forces. VASP gives the energies, forces and stresses, and our own optimiser moves the atoms and the cell, with the stress corrected for the finite cutoff."}, "structure": {"cell": {"a": 5.969}, "sites": [["Gd", "4a", 0, 0, 0], ["As", "4b", 0.5, 0.5, 0.5]], "relaxed_in": "LAK", "starting_structure": "a measured one from the Crystallography Open Database", "before_relaxation": {"space_group": "Fm-3m", "cell": {"a": 5.854}, "sites": [["Gd", "4a", 0, 0, 0], ["As", "4b", 0.5, 0.5, 0.5]]}}, "values": {"volume_Å3_per_atom": 26.59, "density_g_per_cm3": 7.25, "formation_energy_eV_per_atom": -1.564, "band_gap_eV": 0.0, "magnetic_order": "antiferromagnetic", "net_spin_moment_μB_per_formula_unit": 0.0, "largest_atomic_spin_moment_μB": 7.05}, "measured": ["Measured at an unlisted temperature: a = 5.854 Å (Wyckoff, Crystal Structures, volume 1, 1963; COD 9008637). The relaxed volume is 6.0% larger."], "notes_on_the_results": {"notes": ["Relaxed GdAs: space group Fm-3m, 2 atoms in the primitive cell, 26.59 Å³ per atom, 7.25 g/cm³", "Neighbours: Gd has 6 As at 2.98 Å [GdAs₆ octahedron]. As has 6 Gd at 2.98 Å.", "Formation energy: −1.564 eV per atom, from ferromagnetic hcp Gd (space group P6_3/mmc) and grey As (space group R-3m).", "Magnetism: antiferromagnetic, with no net moment. Spins are opposed in half of the Gd–Gd pairs at 4.22 Å and in all at 5.97 Å. The spins form alternating (111) layers, 3.4 Å apart. The moments within atomic spheres, whose radii are about 0.4 of each atom's shortest bond and so grow with it, are Gd ±7.05 μB.", "This is the lowest state found from four collinear starts. On the structure relaxed from parallel spins, rougher runs with fewer k-points give the states these energies in meV per Gd, by the share of Gd–Gd pairs that are opposed: this order (half at 4.22 Å and all at 5.96 Å), −9.3; 2/3 at 4.22 Å and 1/3 at 5.96 Å, −1.7; parallel, 0; 2/3 at 4.22 Å and none at 5.96 Å, +2.2. With each relaxed and with the full k-points, this state lies 9.7 meV per Gd below parallel spins.", "Band gap (LAK): none, as the valence and conduction bands overlap, by at least 0.17 eV. The density of states at the Fermi level, averaged over about 0.1 eV, is 0.04 per eV per atom."]}, "run_times": {"this_calculation": ["VASP, LAK single point, 7 runs (spin-polarised, light settings): from 37 s (2 atoms, 5×5×5 k-mesh) to 13 min (8 atoms, 256 k-points) on 4 vCPUs (AMD EPYC), summing to 29 min.", "The learned potential PET-OMat, finite-difference Hessian to precondition DFT's relaxation, 3 runs: from 8 s (4 atoms) to 10 s (2 atoms) on 4 vCPUs (AMD EPYC), summing to 28 s.", "VASP, LAK relaxation (2 atoms, 1,024 k-points, spin-polarised, 3 steps): 4.6 min on 4 vCPUs (AMD EPYC).", "VASP, LAK relaxation, 3 runs (spin-polarised): from 4.0 min (2 atoms, 13×13×13 k-mesh, 3 steps) to 20 min (4 atoms, 1,372 k-points, 6 steps) on 16 vCPUs (AMD EPYC), summing to 29 min.", "VASP, LAK single point with band energies (4 atoms, 1,372 k-points, bands at 550 k-points, spin-polarised): 20 min on 16 vCPUs (Intel Xeon).", "Together these used 15 vCPU-hours."]}}